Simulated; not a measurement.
{"material": "CuZn(110) on TiSi(110) (FeB structure)", "family": "metal films on silicides and a germanide", "design": {"metal": "CuZn(110)", "substrate": "TiSi(110)"}, "interface": "CuZn(110) on TiSi(110) (FeB structure)", "metal_structure": "caesium chloride", "model": "A clean film on a clean face, at 0 K. It is strained to a common cell with at least six of its atoms to a layer, and never to a smaller one or a multiple of that, even where the two lattices match, so it usually meets the face at many different sites. The work of adhesion is the work to part them, or twice the metal's surface energy if that is less. The contact angle follows from it by the Young–Dupré equation.", "method": "r²SCAN+rVV10 with PAW at 450 eV, in the DFT code. The learned potential PET-MAD searched for the face's reconstruction and the film's placing, and DFT relaxed the lowest that it found, with the ceramic's lower half held and the film's outer layers rigid. There is no dipole correction. Each material's crystal and surface energy, and an insulator's band edges, were calculated once beforehand, and aren't among this design's timed runs.", "check_against_measurements": {"summary": "No measurement of wetting was found for these crystals, so the values are unchecked. On insulating oxides and halides, the same method's changes were 0.73 J/m² off, against 0.84 for predicting none.", "properties": {}}, "warnings": ["The film is perfectly ordered, and none of its elements is let gather at a face. Its contact angle is only formal."], "work_of_adhesion_J_per_m2": 2.44, "work_to_part_J_per_m2": 2.44, "work_to_part_before_sides_relax_J_per_m2": 2.69, "work_to_part_by_PET_MAD_J_per_m2": 2.13, "given_back_as_sides_relax_J_per_m2": {"film": 0.15, "ceramic": 0.09}, "contact_angle_degrees": 59, "metal_surface_energy_J_per_m2": 1.61, "ceramic_surface_energy_mean_of_both_faces_J_per_m2": 2.13, "first_layer_above_highest_ceramic_atom_angstrom": 1.77, "first_layer_to_nearest_ceramic_atom": {"Cu–Ti": {"least_angstrom": 2.6, "mean_angstrom": 2.92, "film_atoms": 3, "film_atoms_near_the_least": 2, "near_means_within_angstrom": 0.35}, "Cu–Si": {"least_angstrom": 2.35, "mean_angstrom": 2.44, "film_atoms": 3, "film_atoms_near_the_least": 3, "near_means_within_angstrom": 0.35}, "Zn–Ti": {"least_angstrom": 2.62, "mean_angstrom": 2.74, "film_atoms": 3, "film_atoms_near_the_least": 3, "near_means_within_angstrom": 0.35}, "Zn–Si": {"least_angstrom": 2.45, "mean_angstrom": 2.66, "film_atoms": 3, "film_atoms_near_the_least": 2, "near_means_within_angstrom": 0.35}}, "in_the_top_angstrom_of_a_cell_of_the_bare_face": "2 Ti and 2 Si", "area_angstrom2": 37.0, "film_principal_strains": [0.0445, -0.0103], "angle_as_laid_between_film_shortest_in_plane_bond_and_face_shortest_repeat_degrees": 0.0, "k_mesh": [5, 4, 1], "crystals": ["TiSi is indexed in Pnma, with a = 6.490 Å, b = 3.627 Å, c = 4.982 Å, as DFT relaxed it. It started from the Materials Project's entry mp-7092, which PET-MAD relaxed first.", "CuZn is indexed in Pm-3m, with a = 2.906 Å, as DFT relaxed it. It started from the Crystallography Open Database's entry 9008814, which PET-MAD relaxed first."], "structure_relaxed_by_PET_MAD": {"cell_angstrom": [[0.0, 4.982, 0.0], [-7.435, 0.0, 0.0], [0.0, 0.0, 27.386]], "elements": ["Ti", "Si", "Si", "Ti", "Ti", "Si", "Si", "Ti", "Ti", "Si", "Si", "Ti", "Ti", "Si", "Si", "Ti", "Ti", "Si", "Si", "Ti", "Ti", "Si", "Si", "Ti", "Zn", "Zn", "Zn", "Cu", "Cu", "Cu", "Zn", "Zn", "Zn", "Cu", "Cu", "Cu", "Zn", "Zn", "Zn", "Cu", "Cu", "Cu", "Zn", "Zn", "Zn", "Cu", "Cu", "Cu"], "positions_angstrom": [[-4.183, 0.537, 5.5], [-3.343, 3.033, 5.557], [-6.635, 0.743, 5.789], [-5.826, 3.125, 6.436], [-1.314, 1.878, 6.877], [-0.588, 4.31, 7.066], [-3.753, 1.825, 7.554], [-3.01, 4.371, 7.901], [-5.887, 0.645, 8.375], [-5.128, 3.234, 8.849], [-0.9, 0.722, 9.093], [-0.153, 3.131, 9.51], [-2.999, 1.865, 10.047], [-2.269, 4.302, 10.43], [-5.456, 1.748, 10.66], [-4.69, 4.347, 11.182], [-0.159, 0.649, 11.544], [-6.871, 3.175, 11.894], [-2.54, 0.725, 12.46], [-1.854, 3.177, 12.71], [-4.76, 1.851, 13.105], [-3.985, 4.242, 13.782], [-7.255, 1.911, 13.903], [-6.495, 4.465, 13.902], [-10.188, 6.966, 15.358], [-7.846, 8.33, 15.862], [-12.438, 10.522, 15.764], [-10.043, 9.454, 15.755], [-7.769, 5.822, 15.944], [-12.638, 7.973, 15.692], [-11.332, 8.465, 17.781], [-8.842, 9.89, 17.898], [-13.812, 6.88, 17.79], [-8.995, 7.376, 17.751], [-13.728, 9.374, 17.654], [-11.234, 5.98, 17.795], [-10.087, 6.729, 19.831], [-7.609, 8.39, 19.831], [-12.566, 10.05, 19.831], [-10.087, 9.22, 19.831], [-7.609, 5.899, 19.831], [-12.566, 7.559, 19.831], [-11.326, 8.39, 21.886], [-8.848, 10.05, 21.886], [-13.805, 6.729, 21.886], [-8.848, 7.559, 21.886], [-13.805, 9.22, 21.886], [-11.326, 5.899, 21.886]]}, "structure_relaxed_by_DFT": {"cell_angstrom": [[0.0, 4.982, 0.0], [-7.435, 0.0, 0.0], [0.0, 0.0, 27.386]], "elements": ["Ti", "Si", "Si", "Ti", "Ti", "Si", "Si", "Ti", "Ti", "Si", "Si", "Ti", "Ti", "Si", "Si", "Ti", "Ti", "Si", "Si", "Ti", "Ti", "Si", "Si", "Ti", "Zn", "Zn", "Zn", "Cu", "Cu", "Cu", "Zn", "Zn", "Zn", "Cu", "Cu", "Cu", "Zn", "Zn", "Zn", "Cu", "Cu", "Cu", "Zn", "Zn", "Zn", "Cu", "Cu", "Cu"], "positions_angstrom": [[-4.183, 0.537, 5.5], [-3.343, 3.033, 5.557], [-6.635, 0.743, 5.789], [-5.826, 3.125, 6.436], [-1.314, 1.878, 6.877], [-0.588, 4.31, 7.066], [-3.753, 1.825, 7.554], [-3.01, 4.371, 7.901], [-5.887, 0.645, 8.375], [-5.128, 3.234, 8.849], [-0.9, 0.722, 9.093], [-0.153, 3.131, 9.51], [-2.994, 1.865, 10.032], [-2.255, 4.305, 10.44], [-5.452, 1.747, 10.659], [-4.687, 4.342, 11.182], [-0.163, 0.655, 11.54], [-6.865, 3.174, 11.883], [-2.532, 0.716, 12.458], [-1.85, 3.174, 12.723], [-4.742, 1.86, 13.096], [-3.983, 4.236, 13.781], [-7.188, 1.948, 13.918], [-6.526, 4.499, 13.864], [-10.276, 6.993, 15.362], [-7.931, 8.338, 15.786], [-12.45, 10.524, 15.726], [-10.09, 9.483, 15.749], [-7.822, 5.822, 15.887], [-12.758, 7.977, 15.615], [-11.385, 8.429, 17.716], [-8.848, 9.876, 17.854], [-13.84, 6.867, 17.732], [-9.02, 7.364, 17.695], [-13.759, 9.36, 17.571], [-11.255, 5.943, 17.762], [-10.112, 6.723, 19.765], [-7.633, 8.384, 19.765], [-12.59, 10.044, 19.765], [-10.112, 9.214, 19.765], [-7.633, 5.893, 19.765], [-12.59, 7.553, 19.765], [-11.351, 8.384, 21.82], [-8.872, 10.044, 21.82], [-13.829, 6.723, 21.82], [-8.872, 7.553, 21.82], [-13.829, 9.214, 21.82], [-11.351, 5.893, 21.82]]}, "run_times": ["search of a film's placings with PET-MAD (48 atoms): 39 s on 16 vCPUs (Intel Xeon).", "r²SCAN+rVV10 relaxation of a slab, 5 runs (24 to 48 atoms): 52 to 100 s each on 16 vCPUs (AMD EPYC, Intel Xeon)."]}